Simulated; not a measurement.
{"formula": "In2Se5", "space_group": "I4/m", "property": "band gap under pressure", "method": {"name": "r²SCAN+rVV10, from cells of slightly less and more volume with the shape and atoms relaxed, at 0 K", "program": "dft", "known_error": "In our tests of r²SCAN on nine mostly stiff crystals without moments, the gap's dE/d ln V was on average 1.0 eV from the measured one and its dE/dP 7 meV per GPa, though a soft crystal's error per GPa can be many times that."}, "notes": ["The remaining notes are on the crystal's structure and ground state.", "The gap in r²SCAN+rVV10 is typically 20 to 30% too narrow, by our tests."], "caution": "Some of these results are doubtful; see the notes after them.", "values": {"gap_slope_with_pressure_meV_per_GPa": -46.6, "gap_slope_with_log_volume_eV": 1.27, "least_direct_gap_slope_with_log_volume_eV": -0.19, "hydrostatic_bulk_modulus_GPa": 27.2}, "structure": {"cell": {"a": 7.345, "c": 7.001}, "sites": [["In", "4d", 0, 0.5, 0.25], ["Se", "2a", 0, 0, 0], ["Se", "8h", 0.1874, 0.3115, 0]], "relaxed_in": "r²SCAN+rVV10", "starting_structure": "a calculated one from the Open Quantum Materials Database"}, "ground_state": {"method": "r²SCAN+rVV10", "program": "dft", "energy_above_hull_meV_per_atom": 43, "band_gap_eV": 1.57, "magnetic_order": "none"}, "notes_on_the_results": {"notes": ["With 2% less and more volume (steps of 0.02 in ln V), and the shape and atoms relaxed, the pressure changes by +0.58 and −0.51 GPa, which is a bulk modulus of 27.2 GPa. Each 1% of volume changes a by 0.41% and c by 0.18%.", "The r²SCAN+rVV10 gap changes by −27 meV when squeezed and by +24 meV when stretched, so dE/d ln V is 1.27 eV and dE/dP is −46.6 meV per GPa.", "The least direct gap changes by +3 meV when squeezed and by −5 meV when stretched, so its dE/d ln V is −0.19 eV and its dE/dP is 7.1 meV per GPa.", "A slope of under 1 eV in the volume is within the method's error, so even its sign is unsure.", "The remaining notes are on the crystal's structure and ground state.", "Another structure of this formula, one built by analogy with a form of In₂Te₅, in space group Cc, lies 24 meV per atom below the crystal."]}, "run_times": {"this_property": ["r²SCAN+rVV10 relaxation in a fixed cell, 7 runs (7 atoms, 192 k-points): from 7 s to 11 s (both of those: 3 steps) on 16 vCPUs (AMD EPYC), summing to 65 s.", "r²SCAN+rVV10 single point with band energies, 3 runs (7 atoms): from 7 s to 8 s (both of those: 45 k-points, bands at 31 k-points) on 4 vCPUs (AMD EPYC), summing to 23 s.", "Together these used 19 vCPU-minutes."]}}